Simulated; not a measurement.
{"material": "amorphous Si₆₇Zr₂₄B₉ oxynitride with 16% N", "nominal_atomic_percent": {"B": 3.2, "N": 10.31, "O": 54.11, "Si": 23.84, "Zr": 8.54}, "how_its_cells_were_made": "The learned potential PET-MAD-S 1.6 cooled 6 melts of about 100 atoms (starting temperature 4200 to 4500 K) at 120 K/ps, with its pressure corrected to DFT's, to 45% of their starting temperature, and then to 300 K in a few ps. VASP, in r²SCAN+rVV10 without spin, then relaxed each glass's atoms and volume at 0 K. Springs kept the hot anions from pairing. So fast a quench leaves more disorder than a real glass has, and the composition may really crystallise or unmix.", "cell": "Number 3 of 6. One cell's values scatter about the glass's.", "atoms_in_the_cell": {"B": 3, "N": 11, "O": 54, "Si": 24, "Zr": 9}, "structure": {"method": "A learned potential's quench, last relaxed in r²SCAN+rVV10 by our DFT code.", "cubic_cell_side_angstrom": 10.96, "positions_angstrom": {"B": [[4.04, 6.31, 9.94], [8.05, 0.74, 5.32], [10.49, 1.72, 2.74]], "N": [[6.93, 4.23, 9.87], [2.62, 10.37, 9.77], [5.07, 0.16, 2.65], [5.48, 3.13, 2.16], [8.44, 0.2, 8.57], [7.41, 7.83, 0.54], [4.54, 1.19, 0.14], [5.2, 6.52, 10.74], [0.18, 2.24, 3.92], [1.88, 1.99, 10.57], [0.09, 10.08, 9.06]], "O": [[7.68, 4.87, 1.27], [5.22, 10.59, 9.0], [8.98, 6.05, 10.29], [4.85, 9.27, 0.12], [2.49, 0.89, 2.12], [6.24, 2.06, 8.09], [8.68, 2.96, 8.06], [8.81, 10.62, 5.06], [9.89, 6.27, 2.15], [4.44, 5.6, 8.79], [1.58, 10.11, 6.83], [10.54, 1.72, 9.55], [0.76, 10.55, 0.71], [6.67, 5.57, 3.27], [9.05, 10.55, 0.2], [2.94, 0.1, 4.58], [6.09, 9.22, 4.41], [4.28, 10.01, 6.61], [6.0, 6.48, 5.92], [7.15, 1.25, 1.16], [2.83, 3.29, 2.99], [0.66, 5.53, 9.32], [5.51, 8.2, 2.22], [2.82, 6.78, 10.16], [6.77, 0.74, 5.7], [3.61, 3.81, 0.46], [4.32, 4.38, 6.1], [9.43, 4.29, 5.45], [6.73, 3.84, 5.33], [9.39, 0.89, 2.6], [9.47, 3.57, 10.77], [7.55, 9.98, 2.35], [6.49, 4.69, 7.63], [1.47, 7.02, 2.4], [0.73, 4.85, 3.52], [0.82, 8.09, 10.64], [3.59, 7.65, 4.86], [8.95, 8.57, 9.36], [3.06, 9.33, 2.57], [2.81, 1.27, 6.96], [7.01, 6.9, 8.89], [0.18, 2.03, 1.54], [6.93, 9.08, 6.91], [1.15, 3.15, 7.99], [1.36, 7.79, 8.13], [4.02, 5.55, 2.43], [10.27, 8.67, 6.71], [8.46, 7.7, 4.14], [10.54, 1.23, 7.16], [8.72, 1.98, 5.32], [3.72, 2.85, 8.96], [1.72, 3.47, 5.44], [0.84, 4.83, 0.94], [8.04, 3.31, 3.22]], "Si": [[9.31, 10.12, 9.6], [1.36, 1.08, 0.99], [2.95, 10.78, 6.17], [7.09, 3.35, 8.41], [5.83, 4.91, 6.13], [8.09, 7.39, 10.02], [4.26, 10.57, 10.27], [6.03, 5.65, 9.32], [1.33, 6.96, 9.55], [3.96, 4.01, 2.05], [0.47, 5.77, 2.21], [3.37, 10.83, 3.0], [5.72, 7.96, 0.54], [5.56, 1.45, 1.54], [3.54, 2.46, 10.51], [9.44, 1.54, 8.37], [0.54, 9.09, 7.61], [1.44, 3.43, 3.8], [6.04, 9.71, 2.89], [8.31, 4.64, 10.76], [8.2, 3.46, 4.82], [1.21, 9.65, 10.39], [6.84, 4.15, 2.5], [8.35, 0.21, 1.54]], "Zr": [[8.04, 6.85, 2.42], [5.17, 8.29, 5.87], [8.54, 8.81, 5.72], [3.02, 3.32, 7.16], [6.48, 0.08, 7.62], [0.41, 3.76, 10.3], [3.31, 7.38, 2.95], [1.36, 1.0, 8.64], [10.73, 2.85, 5.94]]}}, "density": {"method": "The volume that VASP's r²SCAN+rVV10 gave after the learned potential's quench.", "known_error": "It was 4% from the measured density (root mean square) in 45 oxide glasses and dense films.", "g_per_cm3": 3.21}, "thermal_conductivity": {"method": "Calculated by the harmonic theory of Allen and Feldman, in r²SCAN+rVV10 without spin, by our plane-wave PAW DFT code. That relaxed the cell's atoms again at its volume, to 0.003 eV/Å, and found its force constants by perturbation theory, at 500 eV and Γ. They were interpolated to 4×4×4 wavevectors, with the long-ranged forces of the Born charges. A mode's diffusivity sums its couplings to the others by the heat flux, and we gave that sum's delta function a Gaussian's standard deviation of 1.5 meV, which is four spacings of the lower half of the modes. The modes have Bose–Einstein statistics, and the structure is frozen at every temperature. Anharmonicity, the long free paths of sound waves, any electrons' heat and a film's interfaces are left out.", "known_error": "It usually reads low, and it failed its check on films. For about 55 bulk oxide glasses at room temperature, it gave a median 0.8 of the measured value, and 0.65 to 1.1 for eight in ten. About a quarter of those were measured as diffusivities, which we multiplied by our own heat capacities. For 19 oxide and nitride films the median was 0.8 too, but that range was 0.5 to 1.6, and it predicted the changes between one laboratory's films no better than assuming none. In–Zn and In–Ga–Zn oxides read 0.45 to 0.75, and no oxide of Hf or Zr could be checked. Other temperatures are nearly unchecked, and the cold values can be much lower still, as Si₃N₄'s was at 100 K.", "at_300_k_w_per_m_k": 0.816, "along_x_y_and_z_at_300_k_w_per_m_k": [0.822, 0.838, 0.789], "by_temperature_w_per_m_k": {"100 K": 0.403, "150 K": 0.56, "200 K": 0.671, "250 K": 0.753, "300 K": 0.816, "400 K": 0.904, "500 K": 0.959, "600 K": 0.995}}, "dielectric_response": {"method": "Perturbation theory in r²SCAN+rVV10 by our DFT code, on a shifted 2×2×2 mesh, with the ions' part from the harmonic modes at Γ. One soft mode can dominate that part in a cell.", "known_error": "These weren't themselves checked against measurements. In 356 oxide cells both constants were a median 2% above those of a method in VASP, whose static constant erred by about 25% against measured oxides. That one was 1.6 to 1.8 times too high for five of nine films with much La or Zr, and only 0.4 to 0.6 of the four highest measured constants, those of Nb₂O₅, SrTa₂O₆, LaLuO₃ and a bismuth borate.", "electronic_dielectric_constant": 3.07, "static_dielectric_constant": 7.72, "mean_born_charges_e": {"B": 2.26, "N": -2.2, "O": -1.95, "Si": 3.4, "Zr": 4.55}}, "run_times": ["r²SCAN+rVV10 relaxation, perturbation theory with a field and Allen–Feldman sums in our DFT code (101 atoms): 426 s on 16 vCPUs (AMD EPYC)."]}